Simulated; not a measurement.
{"formula": "GdBe13", "space_group": "Fm-3c", "property": "Mössbauer parameters", "of": {"nucleus": "155Gd"}, "method": {"name": "r²SCAN", "program": "dft", "known_error": "In our tests its isomer shifts missed 17 measured ones by 0.02 mm/s on average, of a range of 0.7."}, "notes": ["The parameters are for atoms at rest. Velocities are for the γ ray of 86.5 keV. The coupling is eQVzz, for the ground level's tabulated quadrupole moment Q of +1270 mb (Stone, IAEA, INDC(NDS)-0833, 2021).", "The isomer shift is against a source in SmPd₃, from the density at the nucleus by a straight line that is fitted to the measured shifts of 17 sites. Thirteen of those sites are in closely related silicides, and none is in an oxide. In our tests on three metals, Vzz was 0.4 to 1.6 times the measured one.", "Spin–orbit coupling is left out, which can move the gradients at and beside Gd. In our tests it moved some heavy elements' by next to nothing, and Bi's in Bi₂Se₃ by over half.", "The gradients are those of the magnetic state, whose order, uneven filling of the orbitals or slight distortion can give a site a gradient or an asymmetry that the structure's symmetry forbids.", "The remaining notes are on the crystal's structure and ground state.", "r²SCAN can choose the wrong magnetic order in a metal."], "values": {"sites": {"Gd": {"isomer_shift_mm_per_s": 0.48, "quadrupole_coupling_mm_per_s": null}}}, "structure": {"cell": {"a": 10.217}, "sites": [["Gd", "8a", 0.25, 0.25, 0.25], ["Be", "8b", 0, 0, 0], ["Be", "96i", 0, 0.1136, 0.1763]], "relaxed_in": "r²SCAN", "starting_structure": "a calculated one from the Materials Project"}, "ground_state": {"method": "r²SCAN", "program": "dft", "energy_above_hull_meV_per_atom": 0, "magnetic_order": "antiferromagnetic"}, "notes_on_the_results": {"notes": ["At Gd the calculation gives a quadrupole coupling eQVzz of −0.01 mm/s, from Vzz = −0.020 along ⟨100⟩ and η = 0 (a coarser mesh of k-points changes it by 0.08 mm/s), with Vzz in 10²¹ V/m². The mesh changes the quadrupole coupling by more than its size, so it isn't given as a value.", "No hyperfine field is given, since in our tests at Eu and Gd its contact part was 3 to 8 times the whole measured field.", "The structure's symmetry would allow no gradient at Gd, but the magnetic order, or a distortion too slight to be shown, breaks that symmetry."]}, "run_times": {"this_property": ["r²SCAN single point with electric field gradients, 2 runs (56 atoms, spin-polarised): 36 s (96 k-points) and 47 s (245 k-points) on 16 vCPUs (AMD EPYC)."]}}